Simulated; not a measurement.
{"series": "Crystals in P4/mmm with 1+4 Pt, 1 Tl and 1 X in the primitive cell: Hall coefficients", "what_changes": "the element X, and at times its site or the structure's type", "about": "These values are gathered from the members' own records, and the series may have further members that aren't given here. A pair of members is compared in the methods that have both. The methods disagree on it if two put it in opposite orders, each by more than any stated margin, and it's otherwise too close to tell if one is within that margin. Signs are counted likewise. A percentage is null where the mean size is within the margin. Agreement between methods doesn't show that they're right.", "quantities": [{"quantity": "the mean weak-field Hall coefficient at 295 K, for equal mean free paths, in 1e-10 m³/C", "methods_and_checks": ["Plane-wave PAW DFT, on perfect crystals at zero pressure, some of which may really be disordered, or stable only at another pressure or temperature. The main method is r²SCAN. Every method takes the main one's 0 K lattice. The transport is semiclassical, and the scattering isn't calculated: all states are assumed to have equal paths. The mean is a third of the Hall tensor's trace, and is negative for electrons. Our Hall coefficients missed their lab check, which was fixed beforehand for equal paths. In 15 nonmagnetic compounds at room temperature, two of them silicides and none an aluminide, the main method's differed from the measured ones by a median 59%, with one sign wrong, and 5 of 14 elements' signs were wrong too. For equal times the compounds' differed by 57%, with no sign wrong. With the phonons' own scattering they differed by 39%, with no sign wrong, in the 14 that gave a value. Most of the measurements are of films or were read off figures, and three doubtful ones were left out. Other studies of three of our worst misses, which we looked for only afterwards, differ from those used by up to tenfold and lie nearer to ours, so these figures may overstate our errors up to twofold."], "members": [{"member": "Pt5TlSi (P4/mmm)", "note": "In HSE06 the program warned of a possible lower state, with a gap or unpaired spins, though true metals can get that warning too. None was searched for.", "r²SCAN": 5.02, "PBEsol": 5.21, "LAK": 4.88, "HSE06": 4.33, "r²SCAN with spin–orbit coupling": 4.84}, {"member": "Pt5TlP (P4/mmm)", "note": "For a field along at least one axis, the Hall coefficient's sign depends on the scattering.", "r²SCAN": 5.75, "PBEsol": 5.63, "LAK": 5.59, "HSE06": 7.77, "r²SCAN with spin–orbit coupling": 5.52}, {"member": "Pt5TlAs (P4/mmm)", "note": "For a field along at least one axis, the Hall coefficient's sign depends on the scattering. In r²SCAN its bands' parts of the mean Hall coefficient for equal paths nearly cancel, so unequal scattering could change even its sign.", "r²SCAN": 5.71, "PBEsol": 5.68, "LAK": 4.92, "HSE06": -2.08, "r²SCAN with spin–orbit coupling": 0.912}], "agreement": {"margin": 0.05, "all methods": {"on_each_member's_sign": {"agree": 2, "disagree": 1}, "on_each_pair's_order": {"agree": 1, "disagree": 1, "too_close_to_tell": 1}}, "PBEsol against r²SCAN": {"on_each_member's_sign": {"agree": 3, "disagree": 0}, "on_each_pair's_order": {"agree": 2, "disagree": 0, "too_close_to_tell": 1}, "mean_difference": 0.0133, "mean_absolute_difference_as_percent_of_the_mean_size": 2.1, "mean_absolute_difference_in_changes_between_members_as_percent_of_their_mean_size": 42.5}, "LAK against r²SCAN": {"on_each_member's_sign": {"agree": 3, "disagree": 0}, "on_each_pair's_order": {"agree": 1, "disagree": 0, "too_close_to_tell": 2}, "mean_difference": -0.363, "mean_absolute_difference_as_percent_of_the_mean_size": 6.6, "mean_absolute_difference_in_changes_between_members_as_percent_of_their_mean_size": 89.0}, "HSE06 against r²SCAN": {"on_each_member's_sign": {"agree": 2, "disagree": 1}, "on_each_pair's_order": {"agree": 1, "disagree": 1, "too_close_to_tell": 1}, "mean_difference": -2.15, "mean_absolute_difference_as_percent_of_the_mean_size": 63.7, "mean_absolute_difference_in_changes_between_members_as_percent_of_their_mean_size": 1343.8}, "r²SCAN with spin–orbit coupling against r²SCAN": {"on_each_member's_sign": {"agree": 3, "disagree": 0}, "on_each_pair's_order": {"agree": 1, "disagree": 1, "too_close_to_tell": 1}, "mean_difference": -1.74, "mean_absolute_difference_as_percent_of_the_mean_size": 31.6, "mean_absolute_difference_in_changes_between_members_as_percent_of_their_mean_size": 632.6}}}, {"quantity": "the mean weak-field Hall coefficient at 295 K, for equal relaxation times, in 1e-10 m³/C", "methods_and_checks": ["Plane-wave PAW DFT, on perfect crystals at zero pressure, some of which may really be disordered, or stable only at another pressure or temperature. The main method is r²SCAN. Every method takes the main one's 0 K lattice. The transport is semiclassical, and the scattering isn't calculated: all states are assumed to have equal times. The mean is a third of the Hall tensor's trace, and is negative for electrons. Our Hall coefficients missed their lab check, which was fixed beforehand for equal paths. In 15 nonmagnetic compounds at room temperature, two of them silicides and none an aluminide, the main method's differed from the measured ones by a median 59%, with one sign wrong, and 5 of 14 elements' signs were wrong too. For equal times the compounds' differed by 57%, with no sign wrong. With the phonons' own scattering they differed by 39%, with no sign wrong, in the 14 that gave a value. Most of the measurements are of films or were read off figures, and three doubtful ones were left out. Other studies of three of our worst misses, which we looked for only afterwards, differ from those used by up to tenfold and lie nearer to ours, so these figures may overstate our errors up to twofold."], "members": [{"member": "Pt5TlSi (P4/mmm)", "note": "In HSE06 the program warned of a possible lower state, with a gap or unpaired spins, though true metals can get that warning too. None was searched for.", "r²SCAN": 4.17, "PBEsol": 4.54, "LAK": 3.89, "HSE06": 3.02, "r²SCAN with spin–orbit coupling": 4.99}, {"member": "Pt5TlP (P4/mmm)", "note": "For a field along at least one axis, the Hall coefficient's sign depends on the scattering.", "r²SCAN": 7.26, "PBEsol": 7.6, "LAK": 6.87, "HSE06": 7.19, "r²SCAN with spin–orbit coupling": 5.36}, {"member": "Pt5TlAs (P4/mmm)", "note": "For a field along at least one axis, the Hall coefficient's sign depends on the scattering. In r²SCAN its bands' parts of the mean Hall coefficient for equal paths nearly cancel, so unequal scattering could change even its sign.", "r²SCAN": 9.09, "PBEsol": 9.35, "LAK": 8.76, "HSE06": 6.58, "r²SCAN with spin–orbit coupling": 7.78}], "agreement": {"margin": 0.05, "all methods": {"on_each_member's_sign": {"agree": 3, "disagree": 0}, "on_each_pair's_order": {"agree": 2, "disagree": 1}}, "PBEsol against r²SCAN": {"on_each_member's_sign": {"agree": 3, "disagree": 0}, "on_each_pair's_order": {"agree": 3, "disagree": 0}, "mean_difference": 0.323, "mean_absolute_difference_as_percent_of_the_mean_size": 4.7, "mean_absolute_difference_in_changes_between_members_as_percent_of_their_mean_size": 2.2}, "LAK against r²SCAN": {"on_each_member's_sign": {"agree": 3, "disagree": 0}, "on_each_pair's_order": {"agree": 3, "disagree": 0}, "mean_difference": -0.333, "mean_absolute_difference_as_percent_of_the_mean_size": 4.9, "mean_absolute_difference_in_changes_between_members_as_percent_of_their_mean_size": 2.2}, "HSE06 against r²SCAN": {"on_each_member's_sign": {"agree": 3, "disagree": 0}, "on_each_pair's_order": {"agree": 2, "disagree": 1}, "mean_difference": -1.24, "mean_absolute_difference_as_percent_of_the_mean_size": 18.2, "mean_absolute_difference_in_changes_between_members_as_percent_of_their_mean_size": 49.6}, "r²SCAN with spin–orbit coupling against r²SCAN": {"on_each_member's_sign": {"agree": 3, "disagree": 0}, "on_each_pair's_order": {"agree": 3, "disagree": 0}, "mean_difference": -0.797, "mean_absolute_difference_as_percent_of_the_mean_size": 19.6, "mean_absolute_difference_in_changes_between_members_as_percent_of_their_mean_size": 55.3}}}, {"quantity": "the transverse magnetoresistance at 295 K, in 10 T and for a path of 10 nm, in %", "methods_and_checks": ["Plane-wave PAW DFT, on perfect crystals at zero pressure, some of which may really be disordered, or stable only at another pressure or temperature. The main method is r²SCAN. Every method takes the main one's 0 K lattice. The transport is semiclassical, and the scattering isn't calculated: all states are assumed to have equal paths. It's a mean over three axes at right angles, and has no lab check."], "members": [{"member": "Pt5TlSi (P4/mmm)", "note": "In HSE06 the program warned of a possible lower state, with a gap or unpaired spins, though true metals can get that warning too. None was searched for.", "r²SCAN": 1.6, "PBEsol": 1.7, "LAK": 1.6, "HSE06": 1.4, "r²SCAN with spin–orbit coupling": 1.2}, {"member": "Pt5TlP (P4/mmm)", "r²SCAN": 1.1, "PBEsol": 1.2, "LAK": 1.1, "HSE06": 1.2, "r²SCAN with spin–orbit coupling": 1.0}, {"member": "Pt5TlAs (P4/mmm)", "r²SCAN": 1.5, "PBEsol": 1.5, "LAK": 1.6, "HSE06": 1.2, "r²SCAN with spin–orbit coupling": 1.1}], "agreement": {"margin": 0.01, "all methods": {"on_each_member's_sign": {"agree": 3, "disagree": 0}, "on_each_pair's_order": {"agree": 1, "disagree": 0, "too_close_to_tell": 2}}, "PBEsol against r²SCAN": {"on_each_member's_sign": {"agree": 3, "disagree": 0}, "on_each_pair's_order": {"agree": 3, "disagree": 0}, "mean_difference": 0.0667, "mean_absolute_difference_as_percent_of_the_mean_size": 4.8, "mean_absolute_difference_in_changes_between_members_as_percent_of_their_mean_size": 20.0}, "LAK against r²SCAN": {"on_each_member's_sign": {"agree": 3, "disagree": 0}, "on_each_pair's_order": {"agree": 2, "disagree": 0, "too_close_to_tell": 1}, "mean_difference": 0.0333, "mean_absolute_difference_as_percent_of_the_mean_size": 2.4, "mean_absolute_difference_in_changes_between_members_as_percent_of_their_mean_size": 20.0}, "HSE06 against r²SCAN": {"on_each_member's_sign": {"agree": 3, "disagree": 0}, "on_each_pair's_order": {"agree": 2, "disagree": 0, "too_close_to_tell": 1}, "mean_difference": -0.133, "mean_absolute_difference_as_percent_of_the_mean_size": 14.3, "mean_absolute_difference_in_changes_between_members_as_percent_of_their_mean_size": 80.0}, "r²SCAN with spin–orbit coupling against r²SCAN": {"on_each_member's_sign": {"agree": 3, "disagree": 0}, "on_each_pair's_order": {"agree": 3, "disagree": 0}, "mean_difference": -0.3, "mean_absolute_difference_as_percent_of_the_mean_size": 21.4, "mean_absolute_difference_in_changes_between_members_as_percent_of_their_mean_size": 60.0}}}]}